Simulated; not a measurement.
{"material": "amorphous SiO₂/largely crystalline HfO₂ with an oxide layer of 75% Be and 25% Tb", "family": "dipole layers between amorphous silica and largely crystalline hafnia", "design": {"dopant": "Be", "codopant": "Tb", "share": 25}, "added_cations_1e14_per_cm2": {"Be": 5.44, "Tb": 1.81}, "method": "Learned potentials made this structure. NEP89 quenched the two films, and PET-MAD relaxed them, and then, with every mass set to 25 u, melted the middle of the stack at 5000 K, held it at 3200 K for 4.5 ps, cooled it to 1400 K in 9 ps and then to 100 K, and relaxed it. r²SCAN in our DFT code at 500 eV (PAW, Γ point, dipole correction) then relaxed it for up to 12 steps, towards 0.12 eV/Å. Atoms tagged 0 stayed where the potentials put them, and those tagged 2 moved as one body. The undoped stacks' and crystalline oxides' values were calculated beforehand in our DFT code, with the same PAW files. A threshold shift is the vacuum step of a blank, which is the same stack with a layer of HfO₂, less this stack's. The learned potential is poor for open 4f shells, so it melted Y in place of Tb, and only the DFT relaxation tells the two apart. There Tb is trivalent, with its 4f electrons held in the core, so their levels are left out of the gap.", "check_against_measurements": "This method missed its check: for six elements, differences between mean shifts were 0.32 V off, where 0.25 was allowed and predicting no change gives 0.44. That supports a large change's direction, and not its size. The other quantities are unchecked. No measured shift was compared for Be. No measured shift was compared for Tb.", "limits": "There is no silicon channel, gate metal or fixed charge, and the layer was put at the interface by hand. The potentials have no explicit long-range electrostatics. PET-MAD's energies favour large dipoles more than r²SCAN's do, so it probably exaggerates differences between layers. The slab's free faces can set its gap. The melt's height is fixed by an assumed volume for each oxide, which the added thickness mostly repeats.", "note": "This is one small glass. Its step scatters from glass to glass by 0.6 to 1.2 V, depending on the layer, so only the mean of many is a prediction. A state's shares are as our DFT code divides it among the atoms, and another division would give other shares.", "caution": "Some of these results are doubtful; see the notes after them.", "zero_of_the_shifts": "The blank only adds HfO₂ to HfO₂, which should shift nothing, yet its vacuum step lies 0.26 ± 0.05 V from that of the stack with no layer, for an unknown cause. So the zero of these shifts is unsure by about that much, and those from the blank were mostly more negative than the measured ones. This layer's mean shift is negative from the blank and positive from the stack with no layer, so the calculation doesn't show which way it moves a threshold.", "threshold_shift_of_all_cells_V": {"mean": -0.131, "standard_error": 0.073, "cells": 128, "mean_from_the_stack_with_no_layer": 0.133}, "r2SCAN": {"vacuum_step_hafnia_less_silica_eV": -2.36, "slab_gap_eV": 3.443, "highest_filled_state_shares": {"O": 0.94, "Si": 0.02, "Hf": 0.0, "Be": 0.03, "Tb": 0.01}, "lowest_empty_state_shares": {"O": 0.39, "Si": 0.0, "Hf": 0.6, "Be": 0.0, "Tb": 0.0}, "threshold_shift_V": 0.752, "largest_force_left_eV_per_angstrom": 0.318, "dopants": {"Be": {"effective_coordination_number": 3.23, "oxygen_bond_angstrom": 1.571, "share_of_its_oxygens_on_Si": 0.38, "share_of_its_oxygens_on_Hf": 0.54}, "Tb": {"effective_coordination_number": 6.23, "oxygen_bond_angstrom": 2.283, "share_of_its_oxygens_on_Si": 0.31, "share_of_its_oxygens_on_Hf": 0.69}}, "Si_O_Si_bridges": 42, "oxygens_on_one_Si": 12, "O_O_bonds": 0}, "structure_from_the_learned_potentials": {"cell_angstrom": [10.5, 10.5, 28.0], "elements": "O O O Si O Si O Si O O O Si Si O Si O Si O O Si O O O Si Si O O O Si Si O Si O Si O Si O Si O Si O O Si O Si O O O O Si O O O O O O O O O O Si O Si O Si O O O O O Si O Hf Hf O Hf O O O O O O Hf O Hf Hf O Hf O Hf O O O O O Hf Hf Hf O O Hf O Hf O O O O Hf Hf O O O Hf O O O Hf O O Hf O O O Hf O O O O O O Hf O Hf O O O Hf O O Hf O O Hf O O O O Be O O Be Tb Tb O O Be O Be O Be Be", "tags": "11101001101000111110100100000011100101010110010010110101001111001000111022211212212212111122111211121212112121212212112221222121211121221212122111111111111111111", "positions_angstrom": [[2.43, 5.805, 10.111], [5.759, 3.994, 11.778], [4.582, 0.416, 10.098], [3.048, 6.274, 8.702], [5.81, 5.919, 10.093], [3.704, 4.766, 6.237], [3.866, 1.414, 7.748], [3.427, 0.029, 11.186], [0.009, 9.602, 12.762], [5.513, 8.206, 5.623], [8.774, 3.634, 15.24], [8.765, 9.824, 6.555], [5.03, 0.634, 8.564], [2.208, 0.648, 5.799], [4.36, 8.086, 12.93], [7.062, 10.305, 12.169], [5.679, 7.295, 9.27], [8.578, 8.237, 11.669], [8.932, 1.76, 9.897], [8.962, 6.721, 6.746], [1.789, 5.129, 12.526], [8.94, 5.704, 8.026], [10.147, 10.12, 5.711], [2.034, 6.421, 11.548], [7.987, 1.631, 8.542], [7.657, 6.452, 5.776], [0.04, 3.918, 9.183], [5.44, 9.821, 7.673], [5.764, 9.775, 6.066], [8.961, 4.293, 8.823], [3.984, 9.545, 12.346], [7.027, 8.728, 11.684], [0.957, 1.347, 9.48], [3.611, 1.467, 6.147], [2.461, 5.691, 5.634], [8.257, 2.175, 15.544], [8.666, 0.412, 7.745], [7.135, 1.196, 12.988], [1.766, 6.825, 7.881], [1.016, 10.219, 9.387], [6.324, 6.992, 7.82], [7.984, 4.409, 10.133], [5.467, 3.488, 13.287], [6.371, 1.542, 8.615], [6.106, 6.777, 6.214], [8.088, 2.331, 12.46], [8.414, 3.063, 7.893], [5.112, 5.533, 5.811], [2.314, 9.794, 10.265], [1.471, 6.856, 6.272], [6.373, 8.477, 10.18], [10.293, 9.429, 10.095], [4.819, 0.511, 5.471], [3.865, 3.541, 13.655], [8.879, 8.308, 7.151], [6.2, 4.185, 14.55], [3.632, 4.993, 7.858], [3.628, 3.132, 5.825], [3.42, 7.077, 12.084], [7.424, 5.878, 12.244], [10.167, 8.652, 11.53], [0.905, 7.624, 14.652], [1.202, 9.896, 6.217], [1.726, 8.403, 5.738], [6.784, 5.062, 11.066], [1.096, 9.805, 7.822], [4.09, 7.516, 8.901], [7.354, 10.024, 5.738], [5.638, 1.844, 13.186], [0.134, 2.846, 11.609], [10.436, 2.459, 10.047], [10.402, 6.494, 6.005], [4.112, 9.184, 22.095], [9.369, 9.179, 22.107], [5.259, 0.431, 22.529], [2.894, 9.243, 18.449], [1.732, 3.93, 18.779], [0.333, 2.179, 20.711], [9.888, 5.62, 16.868], [5.585, 5.683, 20.71], [5.255, 3.934, 22.524], [4.222, 0.44, 15.116], [4.108, 5.681, 22.095], [8.115, 2.18, 20.524], [5.423, 0.596, 16.604], [1.45, 0.431, 20.993], [6.989, 3.898, 18.818], [2.449, 7.518, 15.72], [1.483, 3.345, 14.157], [8.543, 5.403, 18.358], [0.336, 9.181, 20.712], [8.11, 5.683, 20.524], [1.69, 0.429, 18.812], [9.497, 0.16, 18.28], [2.871, 1.243, 12.108], [1.445, 7.43, 20.989], [5.694, 4.059, 17.232], [3.06, 2.218, 18.328], [6.604, 7.575, 18.871], [2.819, 0.436, 22.468], [0.58, 0.334, 16.722], [0.012, 7.426, 22.522], [2.913, 5.516, 18.372], [5.255, 7.432, 22.526], [7.632, 1.02, 14.589], [6.955, 0.522, 18.906], [8.073, 0.432, 22.486], [5.925, 7.408, 17.056], [4.11, 2.181, 22.097], [1.716, 9.139, 16.814], [2.858, 5.678, 20.506], [7.143, 5.666, 16.862], [1.446, 3.929, 20.99], [2.864, 9.192, 20.508], [6.696, 9.346, 16.814], [5.59, 9.184, 20.716], [8.44, 1.971, 18.45], [4.648, 5.802, 17.182], [2.816, 3.932, 22.464], [9.367, 2.177, 22.107], [0.33, 5.678, 20.707], [2.12, 5.66, 16.48], [8.07, 7.432, 22.481], [6.7, 3.932, 21.006], [0.012, 3.928, 22.525], [4.257, 3.912, 18.705], [2.863, 2.179, 20.506], [1.751, 2.072, 16.815], [2.816, 7.433, 22.458], [9.015, 7.582, 17.944], [8.045, 9.27, 18.418], [9.559, 1.747, 16.448], [9.364, 5.677, 22.106], [4.195, 0.372, 18.166], [8.069, 3.93, 22.48], [8.119, 9.189, 20.525], [2.939, 1.597, 14.034], [0.016, 0.428, 22.528], [2.07, 7.371, 18.886], [6.705, 0.432, 21.01], [9.511, 3.647, 18.389], [5.589, 2.182, 20.717], [6.7, 7.432, 21.007], [9.687, 4.509, 13.039], [4.024, 7.764, 14.488], [1.341, 0.628, 14.683], [4.124, 8.272, 17.188], [10.007, 8.276, 14.81], [8.828, 7.356, 15.164], [9.98, 9.736, 15.364], [0.6, 4.021, 12.766], [0.438, 3.841, 16.254], [8.12, 5.479, 14.172], [5.983, 8.008, 12.738], [7.099, 2.17, 16.774], [0.265, 10.222, 14.084], [0.709, 7.367, 11.506], [9.237, 3.256, 12.288], [4.536, 2.47, 16.748], [9.379, 7.004, 16.537], [2.55, 4.272, 13.534]]}, "structure_after_r2SCAN": {"cell_angstrom": [10.5, 10.5, 28.0], "elements": "O O O Si O Si O Si O O O Si Si O Si O Si O O Si O O O Si Si O O O Si Si O Si O Si O Si O Si O Si O O Si O Si O O O O Si O O O O O O O O O O Si O Si O Si O O O O O Si O Hf Hf O Hf O O O O O O Hf O Hf Hf O Hf O Hf O O O O O Hf Hf Hf O O Hf O Hf O O O O Hf Hf O O O Hf O O O Hf O O Hf O O O Hf O O O O O O Hf O Hf O O O Hf O O Hf O O Hf O O O O Be O O Be Tb Tb O O Be O Be O Be Be", "tags": "11101001101000111110100100000011100101010110010010110101001111001000111022211212212212111122111211121212112121212212112221222121211121221212122111111111111111111", "positions_angstrom": [[2.458, 5.704, 10.072], [5.754, 3.817, 11.747], [4.647, 0.447, 10.114], [3.048, 6.274, 8.702], [5.78, 5.878, 10.106], [3.704, 4.766, 6.237], [3.866, 1.414, 7.748], [3.479, 0.032, 11.164], [-0.282, 9.125, 12.949], [5.513, 8.206, 5.623], [9.026, 3.428, 14.912], [8.765, 9.824, 6.555], [5.03, 0.634, 8.564], [2.208, 0.648, 5.799], [4.512, 8.065, 12.761], [7.374, 10.322, 11.786], [5.665, 7.244, 9.251], [8.612, 8.016, 11.342], [8.986, 1.736, 9.863], [8.962, 6.721, 6.746], [2.021, 5.06, 12.492], [8.94, 5.704, 8.026], [10.147, 10.12, 5.711], [2.159, 6.352, 11.504], [7.987, 1.631, 8.542], [7.657, 6.452, 5.776], [0.04, 3.918, 9.183], [5.44, 9.821, 7.673], [5.764, 9.775, 6.066], [8.961, 4.293, 8.823], [4.036, 9.525, 12.297], [7.15, 8.717, 11.456], [1.023, 1.348, 9.41], [3.611, 1.467, 6.147], [2.461, 5.691, 5.634], [8.659, 1.926, 15.164], [8.666, 0.412, 7.745], [7.502, 1.165, 12.68], [1.766, 6.825, 7.881], [1.086, 10.223, 9.38], [6.324, 6.992, 7.82], [7.984, 4.413, 10.132], [5.592, 3.242, 13.256], [6.371, 1.542, 8.615], [6.106, 6.777, 6.214], [8.123, 2.54, 12.2], [8.414, 3.063, 7.893], [5.112, 5.533, 5.811], [2.409, 9.786, 10.2], [1.471, 6.856, 6.272], [6.373, 8.476, 10.042], [10.404, 9.493, 10.232], [4.819, 0.511, 5.471], [3.998, 3.246, 13.64], [8.879, 8.308, 7.151], [6.271, 4.012, 14.531], [3.632, 4.993, 7.858], [3.628, 3.132, 5.825], [3.548, 7.086, 11.9], [7.286, 5.771, 12.294], [10.177, 8.461, 11.466], [1.031, 7.388, 14.464], [1.202, 9.896, 6.217], [1.726, 8.403, 5.738], [6.734, 4.969, 11.063], [1.096, 9.805, 7.822], [4.09, 7.516, 8.901], [7.354, 10.024, 5.738], [6.035, 1.637, 13.28], [0.231, 2.788, 11.542], [10.491, 2.436, 9.982], [10.402, 6.494, 6.005], [4.342, 8.974, 21.645], [9.599, 8.97, 21.657], [5.489, 0.222, 22.079], [3.179, 9.074, 18.038], [1.959, 3.699, 18.305], [0.563, 1.97, 20.261], [10.059, 5.488, 16.397], [5.815, 5.473, 20.26], [5.485, 3.724, 22.074], [4.218, 0.174, 14.953], [4.338, 5.471, 21.645], [8.345, 1.97, 20.074], [5.608, 0.309, 16.292], [1.68, 0.222, 20.543], [7.218, 3.67, 18.305], [2.618, 7.3, 15.426], [1.553, 3.242, 13.974], [8.763, 5.272, 17.918], [0.566, 8.971, 20.262], [8.34, 5.473, 20.074], [1.918, 0.25, 18.393], [9.741, 0.049, 18.028], [2.902, 1.212, 12.092], [1.675, 7.22, 20.539], [5.925, 3.924, 16.688], [3.378, 2.03, 17.909], [6.92, 7.367, 18.403], [3.049, 0.226, 22.018], [0.799, 0.124, 16.497], [0.242, 7.216, 22.072], [3.185, 5.302, 17.95], [5.485, 7.222, 22.076], [8.487, 0.789, 14.006], [7.176, 0.314, 18.463], [8.303, 0.222, 22.036], [6.21, 7.263, 16.573], [4.34, 1.971, 21.647], [2.031, 9.004, 16.402], [3.088, 5.468, 20.056], [7.39, 5.51, 16.416], [1.676, 3.72, 20.54], [3.094, 8.982, 20.057], [7.005, 9.166, 16.358], [5.82, 8.974, 20.266], [8.627, 1.836, 18.024], [4.887, 5.684, 16.772], [3.045, 3.723, 22.013], [9.597, 1.967, 21.657], [0.56, 5.468, 20.257], [2.354, 5.39, 16.104], [8.3, 7.222, 22.03], [6.93, 3.722, 20.556], [0.242, 3.718, 22.075], [4.495, 3.741, 18.242], [3.092, 1.969, 20.056], [2.182, 1.806, 16.286], [3.046, 7.224, 22.008], [9.398, 7.406, 17.659], [8.359, 9.101, 17.939], [9.9, 1.636, 16.202], [9.594, 5.468, 21.656], [4.455, 0.212, 17.921], [8.299, 3.721, 22.03], [8.349, 8.979, 20.075], [2.852, 1.409, 14.076], [0.246, 0.219, 22.077], [2.338, 7.173, 18.409], [6.934, 0.223, 20.56], [9.736, 3.524, 18.038], [5.819, 1.972, 20.266], [6.93, 7.223, 20.557], [9.871, 4.636, 12.78], [4.24, 7.59, 14.286], [1.133, 0.49, 14.348], [4.497, 8.209, 16.863], [10.125, 8.156, 14.358], [8.93, 7.288, 14.879], [10.045, 9.469, 15.423], [0.749, 3.985, 12.66], [0.685, 3.688, 16.065], [8.3, 5.353, 14.081], [6.132, 8.118, 12.589], [7.399, 1.759, 16.233], [-0.14, 10.205, 14.031], [0.811, 7.278, 11.444], [9.356, 3.379, 12.093], [4.883, 2.213, 16.416], [9.693, 6.954, 16.166], [2.73, 4.062, 13.414]]}, "notes_on_the_results": {"known_limit": "Where our DFT code holds a lanthanide's 4f shell in the core, it uses pslibrary's PAW files with an added f projector. That projector was set by agreement with VASP, so a repeat in VASP isn't wholly independent. "}, "run_times": ["melt and quench of 2 cells with the learned potential PET-MAD, 64 runs (161 atoms): 2,638 to 6,477 s each on 4 vCPUs (AMD EPYC, Intel Xeon).", "r²SCAN relaxation in our DFT code, 128 runs (161 atoms): 132 to 972 s each on 16 vCPUs (AMD EPYC, Intel Xeon).", "HSE06 single point in our DFT code, 4 runs (161 atoms): 801 to 875 s each on 16 vCPUs (AMD EPYC, Intel Xeon)."]}